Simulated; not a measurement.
{"formula": "MnCuSb", "space_group": "F-43m", "property": "plasma frequency and Fermi velocity", "method": {"name": "r²SCAN", "program": "The DFT code and BoltzTraP2 26.3.1", "known_error": "In our tests on 28 metals, its plasma frequencies missed the measured ones by 13% in the median and were mostly too high, most of all in the magnets Fe and FeSn, at 1.7 and 2.6 times the measured."}, "notes": ["BoltzTraP2 interpolated the bands from 180 irreducible k-points. The sums over the Fermi surface are at 300 K, without spin–orbit coupling, averaged over magnetic domains. The plasma frequency is Drude's, unscreened. All electrons are taken to have one mean free path λ, which isn't calculated. Correlations that make electrons heavier are left out.", "These are the figures of the magnetic order that is given, and can change much with that order.", "The remaining notes are on the crystal's structure and ground state.", "r²SCAN can give a metal moments that are too large, or that the real one lacks, and can choose the wrong order.", "r²SCAN's large moments on Mn made several metals' volumes over 5% too large in our tests."], "structure": {"cell": {"a": 6.086}, "sites": [["Mn", "4a", 0, 0, 0], ["Cu", "4c", 0.25, 0.25, 0.25], ["Sb", "4b", 0.5, 0.5, 0.5]], "relaxed_in": "r²SCAN", "starting_structure": "a calculated one from the Materials Project"}, "values": {"plasma_frequency_eV": 1.59, "rms_fermi_velocity_1e5_m_per_s": 4.54, "resistivity_times_mean_free_path_1e-16_ohm_m2": 94.1}, "ground_state": {"method": "r²SCAN", "program": "dft", "energy_above_hull_meV_per_atom": 28, "magnetic_order": "antiferromagnetic"}, "run_times": {"this_property": ["r²SCAN single point with band energies (6 atoms, 768 k-points, bands at 75 k-points, spin-polarised): 34 s on 4 vCPUs (AMD EPYC).", "r²SCAN single point with band energies, 2 runs (6 atoms, 768 k-points, spin-polarised): 16 s (bands at 180 k-points) and 19 s (bands at 320 k-points) on 16 vCPUs (AMD EPYC).", "BoltzTraP2, band interpolation and Boltzmann transport, 2 runs (6 atoms, 12 bands): 6 s (75 irreducible k-points) and 6 s (180 irreducible k-points) on 4 vCPUs (Intel Xeon).", "Together these used 12 vCPU-minutes."]}}